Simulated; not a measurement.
{"formula": "LaAu2AlSi", "space_group": "P4/nmm", "property": "relaxed structure and formation energy", "method": {"name": "r²SCAN", "program": "our DFT code", "known_error": "On alloys and other crystals with few anions or none in our tests, it missed measured formation enthalpies by 0.05 eV per atom and volumes by 1.5% on average. Its competing phases and elements may have used any of our builds. Put on one zero, their energies agreed within 0.13 meV per atom in nine of ten, but about one magnetic run in fifty ended in another state."}, "notes": ["A learned potential took the relaxation's first steps, and DFT finished it. No distortion of lower symmetry was looked for, except any that an order of spins or orbitals brings, so the crystal may be unstable against one.", "The values with spin–orbit coupling rest on a further run, with no atom moved. All the others leave it out. In our tests on six compounds, our DFT code and VASP differed by 0.01 eV per atom on average in the coupling's effect on the formation energy.", "The hull is built from a list of measured and predicted phases of these elements, in the same method. Most of those were relaxed by a learned potential and then loosely by DFT, which in a few left the potential's cell as it was.", "In our tests the cohesive energies of 22 transition metals missed by 0.4 eV per atom on average, and a compound carries its elements' errors in proportion.", "The states at the Fermi level are averaged over about 0.1 eV.", "A label such as Au1 counts that element's sites, in the structure's order.", "The formation energy is relative to double hcp La, fcc Au, fcc Al and diamond Si.", "Our list of phases has no other structure of this formula, so none was compared."], "structure": {"origin_choice": 2, "cell": {"a": 4.36, "c": 10.599}, "sites": [["La", "2c", 0.25, 0.25, 0.2402], ["Au", "2a", 0.75, 0.25, 0], ["Au", "2c", 0.25, 0.25, 0.6332], ["Al", "2b", 0.75, 0.25, 0.5], ["Si", "2c", 0.25, 0.25, 0.866]], "relaxed_in": "r²SCAN", "before_relaxation": {"source": "a guess, made by putting other elements into another crystal's structure, and relaxing or resizing it with learned potentials", "space_group": "P4/nmm", "origin_choice": 2, "cell": {"a": 4.343, "c": 10.583}, "sites": [["La", "2c", 0.25, 0.25, 0.2422], ["Au", "2a", 0.75, 0.25, 0], ["Au", "2c", 0.25, 0.25, 0.6324], ["Al", "2b", 0.75, 0.25, 0.5], ["Si", "2c", 0.25, 0.25, 0.8653]]}}, "values": {"formation_energy_eV_per_atom": -0.801, "energy_above_hull_meV_per_atom": 0, "cohesive_energy_eV_per_atom": 4.61, "band_gap_eV": 0.0, "states_at_fermi_level_per_eV_per_atom": 0.35, "unenhanced_sommerfeld_coefficient_mJ_per_K2_per_mol_of_atoms": 0.83, "density_g_per_cm3": 9.69, "volume_Å3_per_atom": 20.14, "magnetic_order": "none", "formation_energy_with_spin_orbit_eV_per_atom": -0.834, "band_gap_with_spin_orbit_eV": 0.0, "states_at_fermi_level_with_spin_orbit_per_eV_per_atom": 0.36, "dimensions_of_bonding": 3, "is_polar": false, "nearest_neighbours_Å": {"Au–Si": 2.47, "Au–Al": 2.6, "La–Si": 3.28}, "neighbours": {"La": "4 Si at 3.28 Å, 8 Au (4 at 3.35 and 4 at 3.36 Å) and 4 Al at 3.51 Å", "Au1": "4 Si at 2.60 Å, 4 Au at 3.08 Å and 4 La at 3.35 Å", "Au2": "1 Si at 2.47 Å, 4 Al at 2.60 Å and 4 La at 3.36 Å", "Al": "4 Au at 2.60 Å, 4 Al at 3.08 Å and 4 La at 3.51 Å [distorted cuboctahedron]", "Si": "5 Au (1 at 2.47 and 4 at 2.60 Å) and 4 La at 3.28 Å"}, "lowest_mixture_of_other_formulas": [{"formula": "La2Au6Al3", "space_group": "R-3c", "share_of_atoms": 0.314, "formation_energy_eV_per_atom": -0.79, "structure_is_by_analogy": true}, {"formula": "La2Au3Al4Si2", "space_group": "Cmmm", "share_of_atoms": 0.314, "formation_energy_eV_per_atom": -0.77, "structure_is_by_analogy": true}, {"formula": "LaAu2Si2", "space_group": "I4/mmm", "share_of_atoms": 0.214, "formation_energy_eV_per_atom": -0.693, "structure_is_from": "the Materials Project"}, {"formula": "La3Au4Si4", "space_group": "Immm", "share_of_atoms": 0.157, "formation_energy_eV_per_atom": -0.846, "structure_is_from": "OQMD"}], "energy_above_that_mixture_meV_per_atom": -30}, "notes_on_the_results": {"notes": ["The relaxed crystal is itself among the listed phases, one built by analogy with a form of LaAu₂AlGe.", "No lower state came from starting with parallel or opposed spins."]}, "run_times": {"relaxation_and_ground_state": ["The learned potential PET-MAD, first guess at the structure, which DFT may not use (10 atoms): 9 s on 4 vCPUs (AMD EPYC).", "Our DFT code, r²SCAN single point, 4 runs (10 atoms): from 11 s (192 k-points, light settings) to 20 s (432 k-points) on 4 vCPUs (AMD EPYC), summing to 60 s.", "Our DFT code, r²SCAN relaxation (10 atoms, 196 k-points, 5 steps): 9 s on 16 vCPUs (AMD EPYC).", "Our DFT code, r²SCAN relaxation (10 atoms, 432 k-points, 4 steps): 11 s on 16 vCPUs (AMD EPYC).", "Our DFT code, r²SCAN single point, 4 runs (10 atoms, light settings): from 9 s (196 k-points) to 21 s (192 k-points, spin-polarised) on 4 vCPUs (AMD EPYC), summing to 62 s.", "Our DFT code, r²SCAN single point, 4 runs (20 atoms, spin-polarised, light settings): from 12 s (98 k-points) to 21 s (96 k-points) on 16 vCPUs (AMD EPYC), summing to 61 s.", "Our DFT code, r²SCAN single point with band energies (10 atoms, 256 k-points, bands at 121 k-points): 8 s on 16 vCPUs (AMD EPYC).", "Our DFT code, r²SCAN single point with density of states (10 atoms, 147 k-points, 1,176-point k-mesh for the density of states): 8 s on 16 vCPUs (AMD EPYC).", "Our DFT code, r²SCAN+SOC single point with density of states (10 atoms, 147 k-points, 1,176-point k-mesh for the density of states): 24 s on 16 vCPUs (AMD EPYC).", "Together these used 41 vCPU-minutes."]}}